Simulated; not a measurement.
{"formula": "Zr2Cu3AuAl2", "space_group": "P3m1", "property": "orbital make-up of the electronic states", "method": {"name": "r²SCAN, with Löwdin's projections of the states", "program": "our DFT code", "known_error": "In our tests on 61 crystals, our DFT code and VASP agreed within 0.05 eV on a centre and 1 point on a share nine times in ten, but another choice of orbitals often changes a share by 10 to 60% of itself, and typically moves a centre by 0.1 eV, or by 0.3 for an early metal's d and 0.7 for a metal's p."}, "notes": ["Our DFT code projects the states on free atoms' orbitals, made orthogonal by Löwdin's method, and our own script averages over energy, so counts and shares are approximate.", "A shell's centre is the mean energy of the middle 80% of its filled states, over all its element's atoms, and its marks are the means around their 10% and 90% points. Its count includes its share of the bonds, so a formally empty shell has one too.", "Energies are from the Fermi level, and states are counted down to −12 eV, or −17 for Zr 4d and Al 3p. A shell may have gaps between its marks, so its centre is a mean and needn't be a level. Weight in a distant band can pull a mark far out, and the centre too.", "Densities of states are of both spins, and are converged to about 5%, except beside narrow peaks and in dips. Those at the Fermi level are averaged over about 0.1 eV, so beside a steep edge they take in its tail.", "The rest of the states lies in shells that aren't named, such as most elements' outer s, or in no orbital, as between the atoms. Most metals' empty p shells aren't projected on, so their neighbours' counts and shares take in part of that weight.", "These states are calculated without spin–orbit coupling, which would split Au 5d."], "values": {"filled_shells": {"Zr 4d": {"electrons_per_atom": 3.2, "centre_eV": -2.48, "lower_mark_eV": -6.1, "upper_mark_eV": -0.4}, "Cu 3d": {"electrons_per_atom": 9.7, "centre_eV": -3.68, "lower_mark_eV": -4.6, "upper_mark_eV": -2.8}, "Au 5d": {"electrons_per_atom": 9.5, "centre_eV": -5.94, "lower_mark_eV": -6.8, "upper_mark_eV": -4.0}, "Al 3p": {"electrons_per_atom": 2.7, "centre_eV": -3.13, "lower_mark_eV": -6.7, "upper_mark_eV": -0.6}}, "states_at_the_fermi_level_per_eV_per_atom": 0.38, "mean_states_per_eV_per_atom_in_ranges_from_the_fermi_level": {"−1.5 to 0 eV": 0.51, "−0.3 to 0 eV": 0.39, "0 to 0.3 eV": 0.39, "0 to 1.5 eV": 0.4}, "shares_at_the_fermi_level_percent": {"Zr 4d": 52, "Al 3p": 24, "Cu 3d": 10, "Au 5d": 4, "the rest": 9}, "states_at_the_fermi_level_per_eV_per_atom_of_its_element": {"Zr 4d": 0.8, "Cu 3d": 0.1, "Au 5d": 0.12, "Al 3p": 0.37}}, "structure": {"cell": {"a": 4.262, "c": 8.183}, "sites": [["Zr", "1a", 0, 0, 0], ["Zr", "1b", "1/3", "2/3", 0.4822], ["Cu", "1a", 0, 0, 0.3307], ["Cu", "1a", 0, 0, 0.6468], ["Cu", "1b", "1/3", "2/3", 0.1572], ["Au", "1b", "1/3", "2/3", 0.8291], ["Al", "1c", "2/3", "1/3", 0.2468], ["Al", "1c", "2/3", "1/3", 0.7149]], "relaxed_in": "r²SCAN", "starting_structure": "a calculated one from the Open Quantum Materials Database"}, "ground_state": {"method": "r²SCAN", "program": "our DFT code", "energy_above_hull_meV_per_atom": 33, "magnetic_order": "none"}, "notes_on_the_results": {"notes": ["Within 1.5 eV of the Fermi level the density of states, per eV and atom and averaged over about 0.1 eV, is highest (0.92) at the upper end of that range. Within 1.5 eV of the Fermi level it is lowest (0.18) at +0.75 eV."]}, "run_times": {"this_property": ["Our DFT code, r²SCAN single point with density of states (8 atoms, 500 k-points, 2,592-point k-mesh for the density of states): 29 s on 16 vCPUs (AMD EPYC)."]}}